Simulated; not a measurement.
{"formula": "Bi4Ge3O12", "space_group": "I-43d", "property": "point defect", "of": {"defect": "Pm on Bi's site"}, "method": {"name": "HSE06 supercell at one k-point, with the atoms held where r²SCAN left them after a search in PBEsol, and corrected for its size, with the 4f electrons of Pm held in the core, as many as Pm³⁺ has", "program": "VASP 6.6.1, with our DFT code for the band gap and the permittivities, and pydefect 0.10.1 for the correction", "known_error": "This sort of defect wasn't checked systematically, but donors' levels deeper than 0.1 eV were 0.3 eV from measured ones on average, and anion vacancies' 0.5 eV; any level at which the 4f shell of Pm gains or loses an electron is missing, and so is any charge that needs one."}, "notes": ["Charges from +2 to −2 were calculated, in a supercell of 76 atoms whose images lie 10.5 Å apart. There, at one k-point, VASP relaxed 14 defect structures with PBEsol, and then, with r²SCAN, the best at each charge that the defect held. A relaxation stops, often at its first step in the second functional, once it is predicted to gain under 4 meV more in the first or 8 meV in the second, and that gain is counted. One that runs out of steps may have up to 50 meV left. The size correction (after Kumagai and Oba) uses a static permittivity of 15.5.", "An electron that might trap itself beside it wasn't sought.", "The remaining notes are on the crystal's structure and ground state.", "With spin–orbit coupling a gap in r²SCAN is usually too narrow, so it needn't be nearer the real one than the gap without."], "caution": "The crystal's structure or ground state is in some doubt; see the notes after the results.", "values": {"stable_charges": null, "transition_levels": null}, "structure": {"cell": {"a": 10.543}, "sites": [["Bi", "16c", 0.0865, 0.0865, 0.0865], ["Ge", "12a", 0.375, 0, 0.25], ["O", "48e", 0.0383, 0.1238, 0.6804]], "relaxed_in": "r²SCAN", "starting_structure": "a measured one from the Crystallography Open Database"}, "ground_state": {"method": "r²SCAN", "program": "our DFT code", "energy_above_hull_meV_per_atom": 0, "magnetic_order": "none"}, "notes_on_the_results": {"notes": ["VASP then ran HSE06 on three of the defect's structures and on the perfect cell, with the atoms held. Those are the states that were stable in r²SCAN or might become so, and the hybrid hasn't tested any other charge. The valence-band top is the perfect cell's highest level, moved by r²SCAN's step from its k-point to the true top, and the gap of 5.0 eV is HSE06's by our DFT code. These values leave out spin–orbit coupling, which narrows the ground state's gap by 0.47 eV.", "Its levels in HSE06 aren't settled, since the study in r²SCAN traps a hole on it, and the hybrid binds it less than that study does, and by under 0.6 eV if at all, on a structure from that study.", "Counting from the valence-band top, the study from r²SCAN's energies, in the same gap, has (+1/0) at 0.37 eV. Not all of that study's levels are settled.", "These further numbers aren't settled. By HSE06's own states, at +2, +1 and 0, (+1/0) lies 0.10 eV inside the valence band, and (+2/0) lies 0.06 eV above the valence-band top.", "The remaining notes are on the crystal's structure and ground state.", "The ground state's band edges weren't searched for again with spin–orbit coupling, so its gap with that may be too wide.", "Without spin–orbit coupling, a wide gap in r²SCAN of an oxide of Bi is typically within about 10% of the measured edge of absorption."]}, "run_times": {"this_property": ["Our DFT code, HSE06 single point with band energies (38 atoms, 2×2×2 k-mesh, bands at 2 k-points): 2.6 min on 16 vCPUs (Intel Xeon).", "Our DFT code, r²SCAN single point with band energies (38 atoms, 32 k-points, bands at 4 k-points): 48 s on 4 vCPUs (Intel Xeon).", "Our DFT code, r²SCAN DFPT Γ-point phonons, permittivity and Born charges with their ground state (38 atoms, 3×3×3 k-mesh): 12 min on 16 vCPUs (Intel Xeon).", "pydefect, finite-size charge corrections, 20 runs: 2 to 6 s each on 4 vCPUs, summing to 53 s.", "Its runs, timed or not, include those on the perfect crystal, and the semilocal search for the defect's structures."]}}